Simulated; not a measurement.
{"formula": "ScAl7N8", "space_group": "Cm", "property": "a dopant's or impurity's charge states, levels and formation energy", "of": {"defect": "Co on Sc's site"}, "series": ["Guests on Sc's site in ScAl7N8 (Cm)", "Co on Sc's site in different crystals"], "results": {"r²SCAN": {"method": {"name": "r²SCAN supercell at one k-point, searched from several starting structures in PBEsol, corrected for its size, and set against HSE06's band edges, with the energies of the states that are stable or nearly so from a larger supercell of 128 atoms", "program": "VASP 6.6.1 for the supercells and the alignment of the band edges, and our DFT code for the host's permittivities, gap in HSE06 and competing phases, with our own scripts for the search, the relaxations and the size correction", "known_error": "As it's run here, against 45 measured levels of 3d metals on a site (19 in Si or Ge), this method was 0.21 eV off on average, or 17% of the gap (101% at worst), and mostly too high, where guessing mid-gap is 24% off. Any that it didn't find in the gap (8) count as at its edge. That missed our pass mark, since it often mistook the change from one guest to another. As it's run here, 30 levels of 3d metals were 0.19 eV from measured ones on average, or 22% of their mean depth, and mostly too high. Any that it didn't find in the gap (1) count as at its edge. The tests of the method as it's run here weren't blind: the calculation, and our rules for which values count, were refined after results on those cases had been seen, though nothing was fitted to them. With earlier builds and no larger supercell, a blind test passed our mark on 28 levels of Ti to Cu, nearly all in tetrahedral semiconductors, whose depths were 0.18 eV from measured ones on average (21% of the mean depth), though both in gaps of over 3.5 eV were 0.8 eV too high. Formation energies were checked only for 8 interstitial 3d metals in Si, and were 0.43 eV (16%) from measured ones on average, and mostly too low.", "formation_energies": "They are VASP's, all raised by 0.04 eV, which is our DFT code's difference from it on single points at a charge of 0, each with its own elements. That is because VASP's PAW files here are lighter."}, "values": {"host_band_gap_in_HSE06_eV": 5.35, "stable_charges": [2, 1, 0, -1], "transition_levels": [{"charges": "+2/+1", "above_valence_band_eV": 0.91, "below_conduction_band_eV": 4.43}, {"charges": "+1/0", "above_valence_band_eV": 1.4, "below_conduction_band_eV": 3.94}, {"charges": "0/-1", "above_valence_band_eV": 2.69, "below_conduction_band_eV": 2.65}], "formation_energy_with_fermi_level_at_valence_band_top_eV": {"+3": -0.57, "+2": -1.25, "+1": -0.34, "0": 1.07, "-1": 3.76, "-2": 9.22}, "formation_energy_with_fermi_level_in_mid_gap_eV": 1.07, "growth_for_these_energies": {"favours_the_defect": "most", "chemical_potentials_from_elements_at_0_K_eV": {"Co": 0.0, "Sc": -3.33}, "in_equilibrium_with": ["the phases into which the crystal would decompose, in its place", "elemental Co", "N₂ gas at 1000 K and 1 bar", "solid ScN from the Materials Project"]}, "unpaired_electrons": {"+2": 0, "+1": null, "0": 4, "-1": 3}, "further_charges_may_be_stable": true}, "bader_charges": {"method": "Bader's partition of r²SCAN's density in our DFT code, on VASP's structures and spins, in units of e. They are usually much smaller than formal charges.", "by_the_cell's_charge": {"+2": {"guest": 1.31, "atom_that_it_replaces": 1.87, "nearest_neighbours": [{"element": "N", "count": 4, "mean_charge": -1.86, "in_the_perfect_crystal": -2.34}]}, "+1": {"guest": 1.46, "atom_that_it_replaces": 1.87, "nearest_neighbours": [{"element": "N", "count": 4, "mean_charge": -2.08, "in_the_perfect_crystal": -2.34}]}, "0": {"guest": 1.34, "atom_that_it_replaces": 1.87, "nearest_neighbours": [{"element": "N", "count": 4, "mean_charge": -2.22, "in_the_perfect_crystal": -2.34}]}, "−1": {"guest": 1.07, "atom_that_it_replaces": 1.87, "nearest_neighbours": [{"element": "N", "count": 4, "mean_charge": -2.33, "in_the_perfect_crystal": -2.34}]}}}, "second_code": {"method": "Our DFT code repeated the stable states in r²SCAN as single points on VASP's structures and spins, with its own PAW files and its own energies of the elements. It then searched each for a lower electronic state, with the spin free and the atoms held. The structures, the band edges, any change in a larger supercell and any hydrogen-like estimate are taken from the first calculation, so those aren't checked.", "levels_above_valence_band": {"(+2/+1)": {"VASP_eV": 0.91, "dft_eV": 0.92, "difference_as_percent_of_the_gap": 0.1}, "(+1/0)": {"VASP_eV": 1.4, "dft_eV": 1.42, "difference_as_percent_of_the_gap": 0.3}, "(0/−1)": {"VASP_eV": 2.69, "dft_eV": 2.71, "difference_as_percent_of_the_gap": 0.3}}, "formation_energy_from_the_elements_in_mid_gap": {"VASP_eV": 4.36, "dft_eV": 4.4, "difference_as_percent": 1.0}, "search_by_charge": {"+2": "It found no state more than 0.05 eV lower.", "+1": "It found no state more than 0.05 eV lower.", "0": "It found no state more than 0.05 eV lower.", "−1": "It found no state more than 0.05 eV lower."}}}, "HSE06": {"method": {"name": "HSE06 supercell at one k-point, with the atoms relaxed from where r²SCAN left them after a search in PBEsol, and also from where the other hybrid did, and corrected for its size, with r²SCAN's changes of energy in a larger supercell of 128 atoms", "program": "Our DFT code, after the semilocal runs in VASP 6.6.1, with our own scripts for the search, the relaxations and the size correction", "known_error": "As it's run here, against 45 measured levels of 3d metals on a site (19 in Si or Ge), this method was 0.18 eV off on average, or 16% of the gap (101% at worst), where guessing mid-gap is 24% off. Any that it didn't find in the gap (7) count as at its edge. That missed our pass mark, since it often mistook the change from one guest to another. As it's run here, 30 levels of 3d metals were 0.18 eV from measured ones on average, or 21% of their mean depth. Any that it didn't find in the gap (5) count as at its edge. The tests of the method as it's run here weren't blind: the calculation, and our rules for which values count, were refined after results on those cases had been seen, though nothing was fitted to them."}, "values": {"host_band_gap_eV": 5.35, "stable_charges": [2, 1, 0, -1], "transition_levels": [{"charges": "+2/+1", "above_valence_band_eV": 0.3, "below_conduction_band_eV": 5.04}, {"charges": "+1/0", "above_valence_band_eV": 0.82, "below_conduction_band_eV": 4.52}, {"charges": "0/-1", "above_valence_band_eV": 2.33, "below_conduction_band_eV": 3.02}], "capture_of_a_carrier": {"charge_before": 0, "captures": "electron", "zero_phonon_line_eV": 3.02, "relaxation_energy_eV": 0.62, "mean_phonon_energy_meV": 89, "huang_rhys_factor": 7.0, "classical_barrier_to_nonradiative_capture_eV": 2.29, "emission_peak_if_radiative_eV": 2.39, "emission_width_at_300_K_eV": 0.57}}}, "DD-RSH-CAM": {"method": {"name": "DD-RSH-CAM supercell at one k-point, with the atoms relaxed from where r²SCAN left them after a search in PBEsol, and also from where the other hybrid did, and corrected for its size, with r²SCAN's changes of energy in a larger supercell of 128 atoms", "program": "Our DFT code, after the semilocal runs in VASP 6.6.1, with our own scripts for the search, the relaxations and the size correction", "known_error": "As it's run here, against 42 measured levels of 3d metals on a site (19 in Si or Ge), this method was 0.23 eV off on average, or 19% of the gap (89% at worst), where guessing mid-gap is 24% off. Any that it didn't find in the gap (7) count as at its edge. That missed our pass mark, since it often mistook the change from one guest to another. It gave no value for 3 more. As it's run here, 27 levels of 3d metals were 0.44 eV from measured ones on average, or 51% of their mean depth. We count that as a miss. Any that it didn't find in the gap (7) count as at its edge. It gave no value for 3 more, which may be the harder ones. The tests of the method as it's run here weren't blind: the calculation, and our rules for which values count, were refined after results on those cases had been seen, though nothing was fitted to them."}, "values": {"host_band_gap_eV": 6.0, "stable_charges": null, "transition_levels": [{"charges": "+1/0", "above_valence_band_eV": 0.76, "below_conduction_band_eV": 5.25}, {"charges": "0/-1", "above_valence_band_eV": 2.7, "below_conduction_band_eV": 3.3}], "capture_of_a_carrier": {"charge_before": 0, "captures": "electron", "zero_phonon_line_eV": 3.3, "relaxation_energy_eV": 0.74, "mean_phonon_energy_meV": 91, "huang_rhys_factor": 8.2, "classical_barrier_to_nonradiative_capture_eV": 2.21, "emission_peak_if_radiative_eV": 2.56, "emission_width_at_300_K_eV": 0.63}}}}, "formation_energy_from_the_elements_in_mid_gap": {"about": "The guest comes from its element at 0 K, and any atom that it replaces returns to its own, so no compound limits their chemical potentials. The Fermi level is in the middle of HSE06's gap, and each method has its own lowest charge there. The elements have r²SCAN's structures and magnetic orders in each method, but for weak moments and moves worth under 0.05 eV, and any change that r²SCAN found in a larger supercell is added in each. Unless it's noted otherwise, the r²SCAN and rev-vdW-DF2 values are VASP's, shifted by our DFT code's difference from it on single points in r²SCAN. The HSE06 value comes from the same code and supercells as its levels, with no dispersion forces. The rev-vdW-DF2 value comes from single points in VASP on r²SCAN's structures and spins, at each charge within 0.5 eV of the lowest in r²SCAN. HSE06's and rev-vdW-DF2's formation energies haven't been checked against measurements. The charge in mid-gap is 0 in r²SCAN, −1 in HSE06, 0 in rev-vdW-DF2. HSE06's value rests on elemental Co and Sc, and a hybrid is poorly suited to a magnetic metal.", "r²SCAN": {"program": "VASP, shifted towards our DFT code", "charge": 0, "energy_eV": 4.4}, "HSE06": {"program": "our DFT code", "charge": -1, "energy_eV": 3.47, "by_charge_with_fermi_level_at_valence_band_top_eV": {"+2": 2.69, "+1": 2.99, "0": 3.81, "−1": 6.15}}, "rev-vdW-DF2": {"program": "VASP, shifted towards our DFT code", "charge": 0, "energy_eV": 4.8}, "agreement": {"on_the_sign": "they agree", "spread_eV": 1.33, "spread_as_percent_of_the_mean_size": 31}}, "explaining_quantities": {"about": "These are for the first supercell, and the charges that came out stable, except those whose energy is only an estimate. Each functional relaxes from the last one's structure, and stops once it's predicted to gain under 8 meV more (16 in r²SCAN, after its first step), so distances may be a few hundredths of an Å off its own minimum, or still the last one's. One k-point can split bonds that should be equal, by as much as 6% for a soft centre in a narrow gap, and so a splitting of that size doesn't show a real distortion. A guest's move off its site may be false too. Orbitals are Kohn–Sham ones at the supercell's one k-point, which misses the band edges, and count from that functional's own valence-band top with no correction for the cell's charge, so they aren't transition levels. The nearest atoms needn't all be bonded.", "host_band_edges_on_r²SCAN's_structure_with_the_mean_potentials_aligned": {"r²SCAN": {"valence_band_top_eV": 0.0, "conduction_band_bottom_eV": 4.67}, "HSE06": {"valence_band_top_eV": -0.62, "conduction_band_bottom_eV": 4.72}}, "host_static_permittivity_in_r²SCAN_principal_values": [8.4, 8.5, 10.1], "r²SCAN": {"moments_and_shares": "within VASP's atomic spheres", "nearest_atoms_of_the_replaced_atom_Å": {"N": [2.03, 2.03, 2.04, 2.07]}, "by_charge": {"+2": {"no_atom_moved_in_this_functional": true, "nearest_atoms_Å": {"N": [1.8, 1.8, 1.81, 1.82]}, "guest_off_its_site_Å": 0.05, "largest_move_of_a_host_atom_Å": 0.25, "the_cell's_moment_μB": 0, "highest_filled_orbital": {"eV": -0.02, "percent_on_the_guest": 11}, "lowest_empty_orbital": {"eV": 1.26, "percent_on_the_guest": 60}}, "+1": {"is_settled": false, "no_atom_moved_in_this_functional": true, "nearest_atoms_Å": {"N": [1.89, 1.89, 1.9, 1.91]}, "guest_off_its_site_Å": 0.05, "largest_move_of_a_host_atom_Å": 0.16, "the_cell's_moment_μB": 5, "moment_on_the_guest_μB": 3.04, "highest_filled_orbital": {"eV": 0.13, "percent_on_the_guest": 21}, "lowest_empty_orbital": {"eV": 1.04, "percent_on_the_guest": 80}}, "0": {"nearest_atoms_Å": {"N": [1.93, 1.94, 1.94, 1.96]}, "guest_off_its_site_Å": 0.05, "largest_move_of_a_host_atom_Å": 0.12, "the_cell's_moment_μB": 4, "moment_on_the_guest_μB": 2.85, "highest_filled_orbital": {"eV": 1.01, "percent_on_the_guest": 80}, "lowest_empty_orbital": {"eV": 1.86, "percent_on_the_guest": 87}}, "-1": {"no_atom_moved_in_this_functional": true, "nearest_atoms_Å": {"N": [1.99, 1.99, 1.99, 2.0]}, "guest_off_its_site_Å": 0.09, "largest_move_of_a_host_atom_Å": 0.07, "the_cell's_moment_μB": 3, "moment_on_the_guest_μB": 2.46, "highest_filled_orbital": {"eV": 2.19, "percent_on_the_guest": 89}, "lowest_empty_orbital": {"eV": 4.42, "percent_on_the_guest": 85}}}}, "HSE06": {"moments_and_shares": "Hirshfeld's and Voronoi's, in our DFT code", "nearest_atoms_of_the_replaced_atom_Å": {"N": [2.02, 2.02, 2.03, 2.07]}, "by_charge": {"+2": {"nearest_atoms_Å": {"N": [1.78, 1.78, 1.78, 1.8]}, "guest_off_its_site_Å": 0.04, "largest_move_of_a_host_atom_Å": 0.26, "the_cell's_moment_μB": 0, "highest_filled_orbital": {"eV": -0.07, "percent_on_the_guest": 1}, "lowest_empty_orbital": {"eV": 2.36, "percent_on_the_guest": 47}}, "+1": {"nearest_atoms_Å": {"N": [1.88, 1.88, 1.89, 1.9]}, "guest_off_its_site_Å": 0.05, "largest_move_of_a_host_atom_Å": 0.16, "the_cell's_moment_μB": 5, "moment_on_the_guest_μB": 3.19, "highest_filled_orbital": {"eV": 0.01, "percent_on_the_guest": 4}, "lowest_empty_orbital": {"eV": 2.58, "percent_on_the_guest": 74}}, "0": {"nearest_atoms_Å": {"N": [1.92, 1.93, 1.93, 1.96]}, "guest_off_its_site_Å": 0.04, "largest_move_of_a_host_atom_Å": 0.11, "the_cell's_moment_μB": 4, "moment_on_the_guest_μB": 3.0, "highest_filled_orbital": {"eV": 0.33, "percent_on_the_guest": 12}, "lowest_empty_orbital": {"eV": 3.45, "percent_on_the_guest": 80}}, "-1": {"nearest_atoms_Å": {"N": [2.01, 2.01, 2.01, 2.03]}, "guest_off_its_site_Å": 0.07, "largest_move_of_a_host_atom_Å": 0.05, "the_cell's_moment_μB": 3, "moment_on_the_guest_μB": 2.58, "highest_filled_orbital": {"eV": 1.16, "percent_on_the_guest": 71}, "lowest_empty_orbital": {"eV": 5.88, "percent_on_the_guest": 50}}}}, "DD-RSH-CAM": {"moments_and_shares": "Hirshfeld's and Voronoi's, in our DFT code", "nearest_atoms_of_the_replaced_atom_Å": {"N": [2.02, 2.02, 2.03, 2.07]}, "by_charge": {"+3": {"is_settled": false, "nearest_atoms_Å": {"N": [1.96, 1.96, 1.97, 1.98]}, "guest_off_its_site_Å": 0.01, "largest_move_of_a_host_atom_Å": 0.11, "the_cell's_moment_μB": 1, "moment_on_the_guest_μB": 2.32, "highest_filled_orbital": {"eV": 0.03, "percent_on_the_guest": 0}, "lowest_empty_orbital": {"eV": 2.33, "percent_on_the_guest": 0}}, "+1": {"is_settled": false, "nearest_atoms_Å": {"N": [1.88, 1.88, 1.88, 1.9]}, "guest_off_its_site_Å": 0.03, "largest_move_of_a_host_atom_Å": 0.16, "the_cell's_moment_μB": 5, "moment_on_the_guest_μB": 3.44, "highest_filled_orbital": {"eV": -0.06, "percent_on_the_guest": 0}, "lowest_empty_orbital": {"eV": 3.74, "percent_on_the_guest": 47}}, "0": {"is_settled": false, "nearest_atoms_Å": {"N": [1.92, 1.93, 1.94, 1.96]}, "guest_off_its_site_Å": 0.03, "largest_move_of_a_host_atom_Å": 0.11, "the_cell's_moment_μB": 4, "moment_on_the_guest_μB": 3.29, "highest_filled_orbital": {"eV": 0.11, "percent_on_the_guest": 4}, "lowest_empty_orbital": {"eV": 5.09, "percent_on_the_guest": 63}}, "-1": {"is_settled": false, "nearest_atoms_Å": {"N": [2.02, 2.02, 2.03, 2.05]}, "guest_off_its_site_Å": 0.05, "largest_move_of_a_host_atom_Å": 0.05, "the_cell's_moment_μB": 3, "moment_on_the_guest_μB": 2.74, "highest_filled_orbital": {"eV": 0.64, "percent_on_the_guest": 12}, "lowest_empty_orbital": {"eV": 7.06, "percent_on_the_guest": 1}}}}}, "structure": {"host": {"relaxed_in": "r²SCAN", "relaxed_by": "our DFT code", "cell": {"a": 10.037, "b": 6.322, "c": 7.426, "beta": 132.42}, "sites": [["Sc", "2a", 0, 0, 0], ["Al", "2a", 0.0914, 0, 0.6677], ["Al", "2a", 0.5068, 0, 0.0055], ["Al", "2a", 0.5827, 0, 0.6645], ["Al", "4b", 0.2545, 0.253, 0.5017], ["Al", "4b", 0.3413, 0.2476, 0.1728], ["N", "2a", 0.2063, 0, 1.0004], ["N", "2a", 0.2828, 0, 0.6684], ["N", "2a", 0.7005, 0, 0.0034], ["N", "2a", 0.7621, 0, 0.6476], ["N", "4b", 0.0329, 0.2643, 0.1804], ["N", "4b", 0.4455, 0.2523, 0.5034]], "starting_structure": "an ordered model of a disordered alloy, made by putting other elements into a structure from the Materials Project or the Crystallography Open Database and relaxing it with the learned potential PET-OMat"}, "defect_in_r²SCAN": {"supercell_vectors_Å": [[-5.012, 6.322, 5.48], [5.012, 6.322, -5.48], [-5.026, 6.322, -5.484]], "the_16_nearest_atoms_from_the_guest_by_charge_Å": {"+2": [["N", -0.55, -1.48, 0.87], ["N", -0.56, 1.48, 0.86], ["N", -0.6, 0.0, -1.7], ["N", 1.82, 0.0, 0.0], ["Al", 2.47, 1.6, 0.96], ["Al", 2.47, -1.6, 0.96], ["Al", -2.55, -1.55, 0.91], ["Al", -2.55, 1.55, 0.91], ["Al", 2.49, 0.0, -1.87], ["Al", 0.01, 1.6, -2.69], ["Al", 0.01, -1.6, -2.7], ["N", -3.15, 0.0, 0.01], ["Al", -2.59, 0.0, -1.79], ["Al", 0.02, -3.15, -0.03], ["Al", 0.02, 3.16, -0.03], ["Al", 0.01, 1.55, 2.76]], "+1, not settled": [["N", -0.58, 1.55, 0.91], ["N", -0.59, -1.55, 0.91], ["N", -0.63, 0.0, -1.79], ["N", 1.91, 0.0, -0.01], ["Al", 2.47, -1.58, 0.95], ["Al", 2.48, 1.58, 0.95], ["Al", -2.52, 1.56, 0.92], ["Al", -2.52, -1.56, 0.92], ["Al", 2.5, 0.0, -1.85], ["Al", -0.01, -1.57, -2.7], ["Al", -0.01, 1.57, -2.7], ["N", -3.13, 0.0, 0.01], ["Al", -2.57, 0.0, -1.8], ["Al", 0.0, -3.14, 0.0], ["Al", 0.0, 3.14, 0.0], ["Al", -0.01, -1.56, 2.74]], "0": [["N", -0.57, -1.59, 0.94], ["N", -0.6, 1.6, 0.91], ["N", -0.65, 0.03, -1.83], ["N", 1.96, -0.01, 0.01], ["Al", -2.48, -1.55, 0.92], ["Al", 2.48, 1.56, 0.94], ["Al", 2.5, 0.0, -1.82], ["Al", 2.49, -1.57, 0.94], ["Al", -2.5, 1.57, 0.92], ["Al", -0.02, -1.54, -2.69], ["N", -3.12, 0.0, 0.01], ["Al", -0.01, 1.57, -2.7], ["Al", -2.55, 0.01, -1.81], ["Al", -0.01, 1.58, 2.71], ["Al", 0.0, -3.14, 0.01], ["Al", 0.0, 3.15, 0.01]], "-1": [["N", -0.64, 1.62, 0.96], ["N", -0.64, -1.61, 0.96], ["N", -0.7, 0.0, -1.86], ["N", 2.0, 0.0, 0.0], ["Al", 2.44, -1.55, 0.94], ["Al", 2.44, 1.55, 0.94], ["Al", 2.47, 0.0, -1.8], ["Al", -0.06, -1.54, -2.68], ["Al", -0.06, 1.54, -2.68], ["Al", -2.51, -1.56, 0.93], ["Al", -2.51, 1.56, 0.93], ["Al", -0.05, -3.11, 0.03], ["Al", -0.05, 3.11, 0.03], ["Al", -2.57, 0.0, -1.8], ["Al", -0.05, 1.57, 2.72], ["Al", -0.05, -1.57, 2.72]]}}}, "notes": {"on all the methods": ["Charges from +4 to −4 were calculated, in a supercell of 64 atoms whose images lie 9.8 Å apart. There, at one mean-value k-point, away from Γ, VASP relaxed 99 defect structures with PBEsol, and then, with r²SCAN, the best at each charge that the defect held. A relaxation stops, often at its first step in the second functional, once it is predicted to gain under 4 meV more in the first or 8 meV in the second (16 after its first step), and that gain is counted. One that runs out of steps may have up to 50 meV left. The size correction (after Kumagai and Oba) uses a static permittivity of 8.4 to 10.1 by axis. Of the structures in PBEsol, 28 began from random distortions, at charges of +2, +1, 0, −1 and −2. Where PBEsol left other forms near the best there, the lowest few were relaxed in r²SCAN too. Last, two in PBEsol began from the best structure of a nearby charge. That stage, with its finds carried to nearby charges, lowered the first supercell's own state by 0.07 eV at −2.", "An electron that might trap itself beside it wasn't sought.", "Only the nearest neighbours are listed, so longer bonds may be left out.", "Every value leaves out spin–orbit coupling, which in r²SCAN hardly changes the host's gap.", "The host was relaxed with its symmetry kept. On a coarser k-mesh that both codes took, VASP's gap with the supercell's PAW files differs from our DFT code's in HSE06 by −0.011 eV (−0.2%), and in DD-RSH-CAM by −0.051 eV (−0.8%). The conduction-band bottom is set by our DFT code's gap, so depths below it from VASP's cells would change by as much against VASP's own.", "DD-RSH-CAM's share of exact exchange comes from the electronic permittivity in r²SCAN, and wasn't made self-consistent. Fitted to the screening in the random-phase approximation on r²SCAN's bands, its inverse range is 1.42 Å⁻¹.", "The search can still miss a lower structure. In 91 settled defects of a random sample, twelve further random starting structures at each charge that they held lowered the least energy at some Fermi level by over 0.1 eV in 11, in r²SCAN's first supercell. The median of those falls was 0.4 eV (17% of the gap), and the largest 1.9 eV. Counting unstable charges too, 27 of 424 states fell by over 0.1 eV. This record's values include no such further random structures.", "At a charge of −2, the stage with random starts replaced the search's earlier state, for a gain of under 0.5 eV. That earlier state didn't go on to any larger supercell or hybrid, where it could be the lower. ", "To scale any error here, 0.1 eV is 1.9% of this crystal's gap in HSE06. The tests and other runs of ours that the methods' notes cite mostly used earlier builds of the programs."], "on r²SCAN": ["At a charge of +4 and +3, HSE06's search found another spin lower, by up to 0.65 eV. That may not have been run or counted in r²SCAN, so its energy there may be too high, and a level wrong or missing.", "Aligned by the mean electrostatic potential, HSE06's valence-band top lies 0.62 eV below r²SCAN's, and its conduction-band bottom 0.05 eV above r²SCAN's, whose gap is 4.67 eV with the supercell's settings. Unless it is said below, a deep level stays put while those edges move, so its depth changes by that edge's shift.", "With r²SCAN, VASP also relaxed the states that are stable or nearly so in a larger supercell, of 128 atoms whose images lie 11.9 Å apart, and corrected them likewise. That changed their energies by 0.00 eV at +2, 0.00 eV at +1, −0.01 eV at 0, −0.03 eV at −1 and −0.03 eV at −2. The results include those changes, while the structures and the relaxation that follows a capture are the first cell's. Any other charge takes the change of the nearest one that was repeated. Counting from the valence-band top, the first cell alone gave (+2/+1) at 0.92 eV; (+1/0) at 1.41 eV; (0/−1) at 2.71 eV.", "At a charge of 0, with four unpaired electrons and 79% of the atoms' spin on one Co, it has 4 N at 1.93 to 1.96 Å, where Sc had 4 N at 2.02 to 2.07 Å. At a charge of −1, with three unpaired electrons and 90% of the atoms' spin on one Co, it has 4 N at 1.99 Å, where Sc had 4 N at 2.02 to 2.07 Å. At a charge of +1, with five unpaired electrons and 69% of the atoms' spin on one Co, it has 4 N at 1.90 Å, where Sc had 4 N at 2.02 to 2.07 Å. At a charge of +2, it has 4 N at 1.81 Å, where Sc had 4 N at 2.02 to 2.07 Å.", "These energies put the crystal 84 meV per atom above its competing phases of other formulas, so it is taken as level with them, which narrows the chemical potentials' range or fixes them.", "Of that relaxation, 0.24 eV is the correction for the cell's size, mostly for the ions' polarisation beyond it. The motion and its forces are only those within the cell. By the forces that set off that motion, the phonons' mean energy is 87 meV, and so the Huang–Rhys factor is 5.9. That makes the band 0.49 eV wide at half its height in the cold, and 0.51 eV at 300 K. The two states' parabolas cross 2.3 eV up, which is the classical barrier to capture without light. Any error in HSE06's gap passes into these energies. Stiff modes rule the phonons' mean energy, so the Huang–Rhys factor is a lower bound. This isn't the light of a transition within Co's own d or f shells, which wasn't calculated. The hole is taken from its band's edge, though by this method it first traps itself in this crystal, by 0.40 eV, which would lower the zero-phonon line by as much. In our tests of an earlier version of this method in GaN, emission peaks were 0.15 to 0.9 eV too low, or 4 to 26% of its gap.", "Where Co has a partly filled d or f shell, its levels are less sure, since r²SCAN misplaces such a shell. The spin isn't settled, since in the first supercell, with one unpaired electron the charge of +1 lies only about 0.09 eV higher than with five.", "With the Fermi level at the valence-band top, the formation energy is 1.59 eV at a charge of +4, 15.53 eV at −3 and 22.11 eV at −4. By these runs those charges are never stable, and in a larger cell the defect may not keep them.", "N₂ is taken as no richer than at 1000 K and 1 bar, and all else is at 0 K. With the Fermi level less than 0.62 eV above the valence-band top, or less than 1.58 eV below the conduction-band bottom, its energy is below zero, so it would form until it had pushed the Fermi level back. No growth is in equilibrium with so unstable a crystal. ", "The size correction reaches 1.8 eV in the first supercell, so the energy at a charge of +3 is less sure. HSE06 often makes so wide a gap too narrow, by a few tenths of an eV or, in the widest, by over 2 eV, so levels may lie further from one edge or both than is given, and one just inside the true gap may be missed. The edges' error also passes into the formation energies of charged states, and of those with a shallow or localised carrier.", "The chemical potentials rest on energies at 0 K in r²SCAN, by our DFT code, of the elements, the host and any competing phases, each relaxed within its symmetry and searched for lower magnetic states in small cells. Those phases were picked from lists of known and predicted crystals by earlier calculations and learned potentials' estimates, so one may have been missed. Unmeasured cells that seem to be only the host with a little of the guest weren't counted."], "on HSE06": ["Our DFT code then relaxed the perfect cell and 13 of the defect's structures in HSE06, on the same lattice. The perfect cell's atoms moved by up to 0.01 Å, which gained 0.01 eV, and the defect's structures were given the same moves beforehand. The valence-band top and the gap of 5.35 eV are HSE06's by our DFT code for the crystal's own cell, whose atoms were relaxed likewise, but on a k-mesh and with its symmetry kept. That hardly changed the gap.", "At each structure's end our DFT code searched for a lower electronic state, with the net spin free. The atoms were held in that search, so it can miss a state that is lower only once they have moved. At a charge of +4 the state that counts is that search's, with two unpaired electrons, and lies 0.46 eV below the state with no net spin from which the search began, which is part of its gain on relaxing. At a charge of +3 the state that counts is that search's, with one unpaired electron, and lies 0.65 eV below the state with three unpaired electrons from which the search began, which is part of its gain on relaxing.", "At a charge of +3 the defect was also relaxed from the structure and spin that it has in DD-RSH-CAM, which gave no clearly lower state that it holds tightly. At a charge of +2 the defect was also relaxed from the structure and spin that it has in DD-RSH-CAM, which gave no clearly lower state that it holds tightly.", "With r²SCAN, VASP also relaxed the states that are stable or nearly so in a larger supercell, of 128 atoms whose images lie 11.9 Å apart, and corrected them likewise. That changed their energies by 0.00 eV at +2, 0.00 eV at +1, −0.01 eV at 0, −0.03 eV at −1 and −0.03 eV at −2. HSE06 wasn't run in that cell, and its energies at those charges are given the same changes. Any other charge takes the change of the nearest one that was repeated.", "As the Fermi level rises through the gap, the defect's charge goes from +2 to +1, then 0, then −1. (+2/+1) lies 0.30 eV above the valence-band top and 5.04 eV below the conduction-band bottom. (+1/0) lies 0.82 eV above the valence-band top and 4.52 eV below the conduction-band bottom. (0/−1) lies 2.33 eV above the valence-band top and 3.02 eV below the conduction-band bottom.", "At a charge of 0, with four unpaired electrons and 75% of the atoms' spin on one Co, it has 4 N at 1.92 to 1.96 Å, where Sc had 4 N at 2.02 to 2.06 Å. At a charge of +1, with five unpaired electrons and 64% of the atoms' spin on one Co, it has 4 N at 1.89 Å, where Sc had 4 N at 2.02 to 2.06 Å. At a charge of −1, with three unpaired electrons and 86% of the atoms' spin on one Co, it has 4 N at 2.01 Å, where Sc had 4 N at 2.02 to 2.06 Å. At a charge of +2, it has 4 N at 1.79 Å, where Sc had 4 N at 2.02 to 2.06 Å.", "The defect's own relaxation in HSE06 gained 0.51 eV at +4, 0.69 eV at +3, 0.02 eV at +2, 0.01 eV at +1, 0.01 eV at 0, 0.03 eV at −1, 0.01 eV at −2, 0.02 eV at −3 and 0.03 eV at −4.", "At a charge of 0 the defect can capture an electron from the conduction-band bottom, which frees 3.02 eV. The atoms then move, by 0.8 amu^½ Å in mass-weighted distance, and give 0.62 eV to phonons, so the emission peaks at 2.39 eV. Of that relaxation, 0.24 eV is the correction for the cell's size, mostly for the ions' polarisation beyond it. The motion and its forces are only those within the cell. By the forces that set off that motion, the phonons' mean energy is 89 meV, and so the Huang–Rhys factor is 7.0. That makes the band 0.56 eV wide at half its height in the cold, and 0.57 eV at 300 K. The two states' parabolas cross 2.3 eV up, which is the classical barrier to capture without light. Any error in HSE06's gap passes into these energies. Stiff modes rule the phonons' mean energy, so the Huang–Rhys factor is a lower bound. This isn't the light of a transition within Co's own d or f shells, which wasn't calculated. This hybrid's light, as it's calculated here, wasn't checked against measurement.", "Where Co has a partly filled d or f shell, its levels are less sure, since its starting structures and spins come from semilocal functionals, and a hybrid too can misplace such a shell.", "HSE06 often makes so wide a gap too narrow, by a few tenths of an eV or, in the widest, by over 2 eV, so levels may lie further from one edge or both than is given, and one just inside the true gap may be missed.", "The search can miss holes that are trapped on separate anions, and the hybrid was given a further start for them only where its notes say so, on one choice of atoms. So a state with several holes may lie lower than any here, by some tenths of an eV or more, which would move or add levels on the valence band's side."], "on DD-RSH-CAM": ["Our DFT code then relaxed the perfect cell and 13 of the defect's structures in DD-RSH-CAM, on the same lattice. The perfect cell's atoms moved by up to 0.01 Å, which gained 0.01 eV, and the defect's structures were given the same moves beforehand. The valence-band top and the gap of 6.00 eV are DD-RSH-CAM's by our DFT code for the crystal's own cell, whose atoms were relaxed likewise, but on a k-mesh and with its symmetry kept. That hardly changed the gap. DD-RSH-CAM's share of exact exchange falls from 100% at short range to 22% at long range, which is the inverse of the crystal's electronic permittivity, and is half way between at 0.3 Å.", "At a charge of +3 the last holes include some on the host's atoms, up to 6.2 Å from the guest. Their level of 0.32 eV is hardly deeper, if at all, than that of a hole in the perfect crystal, which we estimate at 0.70 eV. So that charge isn't counted. Whether a charge more positive than +1 is stable isn't known.", "At each structure's end our DFT code searched for a lower electronic state, with the net spin free. The atoms were held in that search, so it can miss a state that is lower only once they have moved. At a charge of +4 the state that counts is that search's, with two unpaired electrons, and lies 2.22 eV below the state with no net spin from which the search began, which is part of its gain on relaxing. At a charge of +2 the state that counts is that search's, with opposed moments and no net spin, and lies 1.45 eV below the state with no net spin from which the search began, which is part of its gain on relaxing.", "At a charge of +3 the defect was also relaxed from the structure and spin that it has in HSE06, which gave the state that counts, whose gain on relaxing is from there. At a charge of +2 the defect was also relaxed from the structure and spin that it has in HSE06, which gave no clearly lower state that it holds tightly.", "With r²SCAN, VASP also relaxed the states that are stable or nearly so in a larger supercell, of 128 atoms whose images lie 11.9 Å apart, and corrected them likewise. That changed their energies by 0.00 eV at +2, 0.00 eV at +1, −0.01 eV at 0, −0.03 eV at −1 and −0.03 eV at −2. DD-RSH-CAM wasn't run in that cell, and its energies at those charges are given the same changes. Any other charge takes the change of the nearest one that was repeated.", "As the Fermi level rises through the gap, the defect's charge seems to go from +3 to +1, then 0, then −1. (+3/+1) isn't settled, and came out 0.32 eV above the valence-band top and 5.68 eV below the conduction-band bottom. It takes more than one electron at once (negative U), and there the charge +2 lies 0.20 eV higher. (+1/0) lies 0.76 eV above the valence-band top and 5.25 eV below the conduction-band bottom. (0/−1) lies 2.70 eV above the valence-band top and 3.30 eV below the conduction-band bottom.", "That puts (+2/+1) 4.43 eV, (+1/0) 3.94 eV and (0/−1) 2.65 eV below HSE06's conduction-band bottom.", "At a charge of 0, with four unpaired electrons and 82% of the atoms' spin on one Co, it has 4 N at 1.92 to 1.96 Å, where Sc had 4 N at 2.02 to 2.06 Å. At a charge of +1, with five unpaired electrons and 68% of the atoms' spin on one Co, it has 4 N at 1.89 Å, where Sc had 4 N at 2.02 to 2.06 Å. At a charge of −1, with three unpaired electrons and 91% of the atoms' spin on one Co, it has 4 N at 2.02 to 2.05 Å, where Sc had 4 N at 2.02 to 2.06 Å. At a charge of +3, with one unpaired electron and 42% of the atoms' spin on one Co, it has 4 N at 1.97 Å, where Sc had 4 N at 2.02 to 2.06 Å.", "At a charge of 0 the defect can capture an electron from the conduction-band bottom, which frees 3.30 eV. The atoms then move, by 0.9 amu^½ Å in mass-weighted distance, and give 0.74 eV to phonons, so the emission peaks at 2.56 eV. Of that relaxation, 0.26 eV is the correction for the cell's size, mostly for the ions' polarisation beyond it. The motion and its forces are only those within the cell. By the forces that set off that motion, the phonons' mean energy is 91 meV, and so the Huang–Rhys factor is 8.2. That makes the band 0.61 eV wide at half its height in the cold, and 0.63 eV at 300 K. The two states' parabolas cross 2.2 eV up, which is the classical barrier to capture without light. Any error in DD-RSH-CAM's gap passes into these energies. Stiff modes rule the phonons' mean energy, so the Huang–Rhys factor is a lower bound. This isn't the light of a transition within Co's own d or f shells, which wasn't calculated. This hybrid's light, as it's calculated here, wasn't checked against measurement.", "Where Co has a partly filled d or f shell, its levels are less sure, since its starting structures and spins come from semilocal functionals, and a hybrid too can misplace such a shell.", "The search can miss holes that are trapped on separate anions, and the hybrid was given a further start for them only where its notes say so, on one choice of atoms. So a state with several holes may lie lower than any here, by some tenths of an eV or more, which would move or add levels on the valence band's side."]}, "run_times": ["HSE06 single point, with a search for lower states, in our DFT code, 2 runs (64 atoms): 113 to 204 s each on 8 vCPUs (AMD EPYC, Intel Xeon).", "HSE06 relaxation, with a search for lower states, in our DFT code, 14 runs (64 atoms): 65 to 2,811 s each on 8 vCPUs (AMD EPYC, Intel Xeon).", "HSE06 band edges of the host in our DFT code (16 atoms): 15 s on 16 vCPUs (AMD EPYC).", "HSE06 relaxation of the host's own cell in our DFT code (16 atoms): 73 s on 8 vCPUs (Intel Xeon).", "HSE06 band edges of the host in our DFT code (16 atoms): 43 s on 8 vCPUs (AMD EPYC).", "DD-RSH-CAM single point, with a search for lower states, in our DFT code, 2 runs (64 atoms): 198 to 551 s each on 8 vCPUs (AMD EPYC, Intel Xeon).", "DD-RSH-CAM relaxation, with a search for lower states, in our DFT code, 14 runs (64 atoms): 95 to 6,988 s each on 8 vCPUs (AMD EPYC, Intel Xeon).", "DD-RSH-CAM band edges of the host in our DFT code (16 atoms): 23 s on 16 vCPUs (AMD EPYC).", "DD-RSH-CAM relaxation of the host's own cell in our DFT code (16 atoms): 127 s on 8 vCPUs (Intel Xeon).", "DD-RSH-CAM band edges of the host in our DFT code (16 atoms): 192 s on 8 vCPUs (Intel Xeon).", "HSE06 single point of a reference in our DFT code, 2 runs (2 atoms): 32 to 349 s each on 8 vCPUs (AMD EPYC).", "r²SCAN single point, with a search for lower states, in our DFT code, 5 runs (64 atoms): 20 to 113 s each on 8 vCPUs (AMD EPYC, Intel Xeon).", "r²SCAN single point of a reference in our DFT code, 2 runs (2 atoms): 8 to 28 s each on 8 vCPUs (AMD EPYC)."]}